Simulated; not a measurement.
{"formula": "Cs2MnP2O7", "space_group": "Pnma", "property": "band gap", "method": {"name": "HSE06, without phonons or spin–orbit coupling", "program": "dft"}, "notes": ["Whether the gap is direct is judged in the zone of the magnetic cell, which is twice as large as the crystal's primitive cell and folds its bands.", "Excitations within a partly filled d shell can absorb light far below this gap.", "The remaining notes are on the crystal's structure and ground state.", "r²SCAN+U can choose the wrong magnetic order, or give one to a crystal that really has none."], "values": {"band_gap_eV": 5.02, "gap_type": "direct", "least_direct_gap_eV": 5.02, "sizes_of_the_largest_moments_within_atomic_spheres_μB": {"Mn": 4.17}}, "structure": {"cell": {"a": 16.363, "b": 5.412, "c": 9.879}, "sites": [["Cs", "4c", 0.0801, 0.25, 0.1531], ["Cs", "4c", 0.3867, 0.25, 0.0275], ["Mn", "4c", 0.3134, 0.25, 0.3896], ["P", "4c", 0.0847, 0.25, 0.7727], ["P", "4c", 0.2593, 0.25, 0.7267], ["O", "4c", 0.0141, 0.25, 0.6754], ["O", "4c", 0.1656, 0.25, 0.6719], ["O", "4c", 0.3102, 0.25, 0.5983], ["O", "8d", 0.0922, 0.0157, 0.8571], ["O", "8d", 0.229, 0.5164, 0.3102]], "relaxed_in": "r²SCAN+U (U = 1.7 eV on Mn)", "starting_structure": "a calculated one from the Materials Cloud three-dimensional crystals database, as copied in the data set Massive Atomic Diversity"}, "ground_state": {"method": "r²SCAN+U", "program": "dft", "energy_above_hull_meV_per_atom": 0, "band_gap_eV": 4.08, "magnetic_order": "antiferromagnetic"}, "notes_on_the_results": {"on_the_method": {"known_error": "We have no test on such salts of divalent manganese, and in our tests on ten ionic halides without moments, to which it gave 4 to 6 eV, HSE06 was 1.1 to 2.6 eV narrower than the measured band gap."}}, "run_times": {"this_property": ["HSE06 single point with band energies (96 atoms, 4 k-points, bands at 1 k-point, spin-polarised): 1.9 min on 32 vCPUs (AMD EPYC)."]}}